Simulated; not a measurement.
{"formula": "Ce3CrN6", "space_group": "Cmc2_1", "property": "relaxed structure and formation energy", "method": {"name": "r²SCAN", "program": "dft", "known_error": "On compounds other than oxides and halides in our tests, it missed measured formation enthalpies by 0.06 eV per atom and volumes by 1.6% on average. Its competing phases and elements may have used any of our builds. Put on one zero, their energies agreed within 0.13 meV per atom in nine of ten, but about one magnetic run in fifty ended in another state."}, "notes": ["A learned potential took the relaxation's first steps, and DFT finished it. No distortion of lower symmetry was looked for, except any that an order of spins or orbitals brings, so the crystal may be unstable against one.", "The hull is built from a list of measured and predicted phases of these elements, in the same method. Most of those were relaxed by a learned potential and then loosely by DFT, which in a few left the potential's cell as it was.", "In our tests the cohesive energies of 22 transition metals missed by 0.4 eV per atom on average, and a compound carries its elements' errors in proportion.", "A label such as Ce1 counts that element's sites, in the structure's order.", "The formation energy is relative to fcc Ce, antiferromagnetic bcc Cr and N₂ molecules.", "Our list of phases has no other structure of this formula, so none was compared.", "The gap in r²SCAN is typically 20 to 30% too narrow, by our tests."], "values": {"formation_energy_eV_per_atom": -1.348, "energy_above_hull_meV_per_atom": 0, "cohesive_energy_eV_per_atom": 5.76, "band_gap_eV": 1.44, "gap_is_direct": false, "least_direct_gap_eV": 1.45, "density_g_per_cm3": 6.43, "volume_Å3_per_atom": 14.37, "magnetic_order": "none", "dimensions_of_bonding": 3, "is_polar": true, "nearest_neighbours_Å": {"Cr–N": 1.71, "Ce–N": 2.2}, "neighbours": {"Ce1": "7 N at 2.33 to 2.58 Å, 1 Cr at 3.26 Å and 10 Ce at 3.65 to 3.96 Å [1 more Cr at 3.92 Å]", "Ce2": "7 N at 2.20 to 2.77 Å, 1 Cr at 3.20 Å and 7 Ce at 3.62 to 3.96 Å [3 more Cr at 3.59 to 3.94 Å]", "Cr": "4 N (1 at 1.71, 2 at 1.73 and 1 at 1.75 Å) and 3 Ce (2 at 3.20 and 1 at 3.26 Å) [CrN₄ tetrahedron, angles 102 to 116°]", "N1 and N3": "1 Cr at 1.73 to 1.75 Å and 3 Ce at 2.38 to 2.58 Å", "N2": "1 Cr at 1.71 Å and 4 Ce (2 at 2.62 and 2 at 2.77 Å)", "N4": "4 Ce at 2.20 to 2.35 Å"}, "lowest_mixture_of_other_formulas": [{"formula": "Ce3CrN5", "space_group": "I4/mcm", "share_of_atoms": 0.9, "formation_energy_eV_per_atom": -1.437, "structure_is_from": "Alexandria"}, {"formula": "N2", "space_group": "Pa-3", "share_of_atoms": 0.1, "formation_energy_eV_per_atom": -0.016, "structure_is_from": "the Materials Project"}], "energy_above_that_mixture_meV_per_atom": -53}, "structure": {"cell": {"a": 9.1, "b": 11.562, "c": 5.462}, "sites": [["Ce", "4a", 0, 0.1046, 0], ["Ce", "8b", 0.1992, 0.3942, 0.0241], ["Cr", "4a", 0, 0.3047, 0.5791], ["N", "4a", 0, 0.2914, 0.2591], ["N", "4a", 0, 0.4427, 0.6923], ["N", "8b", 0.1469, 0.2416, 0.7279], ["N", "8b", 0.1599, 0.0083, 0.269]], "relaxed_in": "r²SCAN", "before_relaxation": {"source": "a calculated one from the Alexandria database", "space_group": "Cmc2_1", "cell": {"a": 9.154, "b": 11.615, "c": 5.472}, "sites": [["Ce", "4a", 0, 0.1044, 0], ["Ce", "8b", 0.1989, 0.3936, 0.0254], ["Cr", "4a", 0, 0.3044, 0.5802], ["N", "4a", 0, 0.2916, 0.2573], ["N", "4a", 0, 0.4429, 0.6963], ["N", "8b", 0.1472, 0.2408, 0.7306], ["N", "8b", 0.1598, 0.0082, 0.269]]}}, "notes_on_the_results": {"notes": ["Through its 7 N, Ce1 shares edges with 8 Ce and 1 Cr, and corners with 2 Ce and 1 Cr. Through its 7 N, Ce2 shares a face with 1 Ce, edges with 5 Ce and 1 Cr, and corners with 5 Ce and 3 Cr. Through its 4 N, Cr shares edges with 3 Ce, and corners with 7 Ce.", "The relaxed crystal is itself among the listed phases, one from Alexandria.", "No moments survive from a start with parallel spins.", "The band gap is indirect, from a point near k = (0.68, 0, 0) to a point near k = (0, 0.56, 0). The least direct gap lies at the zone-boundary point k = (0, 1, 0). Here k is in the reciprocal axes of the conventional cell."]}, "run_times": {"relaxation_and_ground_state": ["The learned potential PET-OMat, first guess at the structure, which DFT may not use (20 atoms): 10 s on 4 vCPUs (AMD EPYC).", "r²SCAN single point, 2 runs (20 atoms): 47 s (48 k-points, spin-polarised) and 71 s (128 k-points) on 4 vCPUs (Intel Xeon).", "r²SCAN relaxation (20 atoms, 48 k-points, 6 steps): 10 s on 16 vCPUs (AMD EPYC).", "r²SCAN single point with band energies (20 atoms, 45 k-points, bands at 57 k-points): 16 s on 16 vCPUs (Intel Xeon).", "r²SCAN single point with band energies (20 atoms, 45 k-points, bands at 17 k-points): 57 s on 4 vCPUs (Intel Xeon).", "Together these used 19 vCPU-minutes."]}}